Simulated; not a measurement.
{"step": "Rh(cyclo[CCH2CH2CHCHCH2CH2CH])(EtCp)* → Rh(EtCp)* + cyclo[CCH2CH2CHCHCH2CH2CH]*", "abbreviations": {"EtCp": "ethylcyclopentadienyl, C7H9"}, "face": "Rh(100)", "about": "Part of a network of reactions for the thermal atomic layer deposition of Rh on itself. The slab was cut from the crystal at rev-vdW-DF2's lattice (a = 3.811 Å), and is 7.6 Å thick, with its lowest 60% of atoms held. In rev-vdW-DF2 its surface energy is 14% above that of the lowest face that was tried, (111). In rev-vdW-DF2's tests of this slab with Cl, CO and an adatom, a finer k-mesh than the energies' moved an energy of adsorption by up to 0.01 eV (0.6%), a wider cell (where the site was the same) by 0.007 eV (0.4%), and more held layers by 0.02 eV (1.1%), where the percentages are of those energies' mean size.", "method": "Plane-wave PAW DFT in our DFT code. rev-vdW-DF2 made the structures and vibrations, from starts that learned potentials proposed, and r²SCAN+rVV10, optB88-vdW and RPBE are single points on those structures. optB88-vdW is close kin to rev-vdW-DF2, so their agreement shows little, and RPBE has no dispersion, so it binds large fragments too weakly. A star marks what is adsorbed. Each fragment is alone in its cell on a clean face, where a film that grows is crowded and rough. Energies are electronic, with no zero-point energy unless they say so. The slab is Rh125, with its lowest 75 atoms held, in a cell of 1.82 nm² by 27.5 Å, with a dipole correction. Its k-mesh is 2×2 shifted for structures and 3×3 shifted for energies, which are extrapolated from a Gaussian smearing of 0.2 eV. Each energy had a search for lower electronic states. rev-vdW-DF2's also tested for a magnet, and the other methods have spin only where it found one. Wavenumbers are with the slab held still, so by the reduced mass the stretch of a bond to one of its atoms is too low, by up to about half where that atom is much the lighter. Reactants and products are each at their lowest found, and apart, from runs that aren't among those timed here. Atoms count as bonded within 1.22 times the sum of their covalent radii plus 0.1 Å, and hollows of different stacking aren't told apart.", "search": "The learned potential PET-MAD began 64 scans, and refined the lowest. Another learned potential climbed from 32 copies of the lowest tops. DFT tried 2 of the lowest paths, and a lower one may exist. Moves between sites and conformers are taken to be faster than the step. One calculator jumped between all these structures, which is the likely cause of any warning on its trajectory's energy.", "known_errors": ["Against 15 barriers of small molecules on Ru, Rh, Ir and NiAl, derived from measurements (three are those of functionals that match molecular beams, one of them RPBE), the mean absolute error was 0.41 eV (46% of the mean size) in rev-vdW-DF2, 0.50 (55%) in r²SCAN+rVV10, 0.35 (39%) in optB88-vdW and 0.16 (18%) in RPBE. On average rev-vdW-DF2 put the 7 from the gas 0.56 eV (77%) too low, the 5 splittings on the surface 0.29 eV (31%) too low and the 3 recombinations 0.28 eV (22%) too high. In rev-vdW-DF2, 29 differences between them of over 0.2 eV (0.87 on average) were 58% off, and 86% had the right sign. So rev-vdW-DF2 missed our pass mark (0.2 eV and 25%, with differences under 50% off and 85% right in sign). RPBE met it. Trends between faces are barely tested. No measured case had a halogen, a precursor or a large ligand, or was on Mo or a silicide.", "In all 26 whole reactions that were checked against tabulated enthalpies (of metal halides, carbonyls and RuO₄), all four methods put the way from the gaseous precursor to the film too far uphill, by a mean 1.6 to 1.9 eV a molecule (47% to 57% of the mean size). Their spread doesn't show this error, and how it's shared among the steps is unknown.", "A random 162 steps were searched again on PET-MAD alone, about three times as hard and from another seed. In rev-vdW-DF2 its top was over 0.1 eV lower (about 14% of a typical barrier) in 24, and that much higher in 11. Only 10 of the lower ones were converged saddles that lead to the products, and those were at most 0.5 eV lower.", "As a test of the program alone, VASP made r²SCAN+rVV10 single points on the same structures for 1099 steps of smaller fragments without spin. Its barriers differed from our DFT code's by a mean 0.004 eV (0.6% of their mean size), and by at most 0.03."], "outcome": "The top is a saddle that was converged on DFT's forces, with a negative curvature along its mode. DFT relaxations from its two sides gave the structures before and after it. Those could stop at 0.05 eV/Å, so either may be a shelf and no true minimum. It's the highest point of a path of several stages, not all of which DFT followed. The saddle's mode hardly changes the reacting Rh–C distance, so it's mainly another motion, such as a turn, a slide or an approach to the slab.", "top_above_the_reactants_eV": {"r²SCAN+rVV10": 1.79, "RPBE": 1.9}, "reaction_energy_eV": {"rev-vdW-DF2": -0.13, "r²SCAN+rVV10": -0.14, "optB88-vdW": -0.15, "RPBE": -0.63, "range": "0.50 eV, 190% of their mean size (0.02 eV without RPBE)", "signs": "agree"}, "rates": {"about": "By transition-state theory, at kT/h over the highest in free energy of the top and the two sides, with no tunnelling, diffusion or count of equivalent paths. Where two fragments meet, a constant is per site, and is to be multiplied by both coverages. The adsorbate's atoms vibrate harmonically on a rigid slab, with imaginary modes and those under 50 cm⁻¹ raised to that, which understates the entropy of what is loosely bound.", "°C": [200, 300, 400], "forward": {"rev-vdW-DF2_zero_point_change_to_the_top_eV": -0.11, "rev-vdW-DF2_prefactor_over_the_top_at_300_°C_per_s": "7.7e+12", "log10_rate_constant_per_s": {"rev-vdW-DF2": [-4.6, -1.5, 0.7], "r²SCAN+rVV10": [-5.1, -1.9, 0.4], "optB88-vdW": [-4.6, -1.5, 0.7], "RPBE": [-6.2, -2.8, -0.4], "range": [1.6, 1.3, 1.1], "range_without_RPBE": [0.5, 0.4, 0.3]}}, "backward": {"rev-vdW-DF2_zero_point_change_to_the_top_eV": -0.15, "rev-vdW-DF2_prefactor_over_the_top_at_300_°C_per_s": "1.6e+12", "log10_rate_constant_per_s": {"rev-vdW-DF2": [-6.4, -3.1, -0.8], "r²SCAN+rVV10": [-6.9, -3.5, -1.1], "optB88-vdW": [-6.5, -3.2, -0.9], "RPBE": [-13.2, -8.7, -5.6], "range": [6.8, 5.6, 4.8], "range_without_RPBE": [0.5, 0.4, 0.3]}}}, "in_rev-vdW-DF2": {"apart": {"Rh(cyclo[CCH2CH2CHCHCH2CH2CH])(EtCp)*": "Rh to 4 Rh; C to 1 Rh (×7); H to 1 Rh", "Rh(EtCp)*": "Rh to 4 Rh", "cyclo[CCH2CH2CHCHCH2CH2CH]*": "C to 2 Rh (×3); H to 1 Rh; C to 1 Rh"}, "along_the_path": {"before": {"eV_against_the_top_on_the_structures_mesh": -0.14, "parting_Rh1–C29_Å": 2.16, "bonded": "Rh to 4 Rh; H to 1 Rh (×2); C to 1 Rh (×2); C to 2 Rh (×2)"}, "top": {"eV_against_the_top_on_the_structures_mesh": 0.0, "parting_Rh1–C29_Å": 2.23, "bonded": "Rh to 4 Rh; H to 1 Rh (×2); C to 1 Rh (×2); C to 2 Rh (×2)"}, "after": {"eV_against_the_top_on_the_structures_mesh": -1.55, "parting_Rh1–C29_Å": 3.7, "bonded": "Rh to 4 Rh; C to 2 Rh (×2); H to 1 Rh (×2); C to 1 Rh (×2)"}}, "at_the_top": {"bonds_to_the_slab_Å": {"Rh1–Rh(s)": [2.54, 2.64, 2.72, 2.92], "H7–Rh(s)": [1.98], "C16–Rh(s)": [2.18], "C18–Rh(s)": [2.0, 2.05], "C19–Rh(s)": [2.18], "C27–Rh(s)": [2.14, 2.37], "H28–Rh(s)": [1.84]}, "own_bonds_Å": {"C2–C6": 1.52, "C6–C9": 1.49, "Rh1–C10": 2.34, "C9–C10": 1.41, "Rh1–C12": 2.15, "C10–C12": 1.44, "Rh1–C14": 2.31, "C12–C14": 1.42, "C9–C16": 1.48, "C14–C16": 1.47, "C18–C19": 1.47, "C19–C21": 1.53, "C21–C24": 1.54, "C24–C27": 1.55, "C27–H28": 1.17, "Rh1–C29": 2.23, "C27–C29": 1.5, "Rh1–H30": 1.97, "C29–H30": 1.15, "C29–C31": 1.52, "C18–C34": 1.52, "C31–C34": 1.55}, "bader_charge_e": -0.31, "bader_charges_e": {"Rh1": 0.23, "C2": 0.02, "C6": 0.04, "C9": -0.04, "C10": -0.09, "C12": -0.09, "C14": -0.08, "C16": -0.11, "C18": -0.2, "C19": -0.12, "C21": 0.05, "C24": 0.03, "C27": -0.14, "C29": -0.14, "C31": 0.05, "C34": 0.03}, "work_function_eV": {"clean": 5.37, "with_it": 4.13}, "d_band_centre_of_the_bonded_atoms_when_clean_eV": -1.69, "largest_move_of_a_slab_atom_Å": 0.27, "wavenumbers_cm-1": "145i 40 61 74 89 98 117 125 135 151 162 184 196 217 229 234 243 263 287 298 309 334 349 403 411 424 458 518 547 559 619 623 631 713 723 763 772 779 791 803 809 820 833 848 863 882 903 931 945 949 962 992 997 1009 1017 1036 1042 1050 1055 1089 1104 1115 1123 1142 1172 1176 1188 1208 1214 1233 1233 1265 1293 1296 1303 1310 1339 1347 1362 1365 1377 1390 1404 1416 1432 1434 1439 1443 2130 2392 2542 2620 2764 2847 2866 2881 2891 2900 2906 2912 2927 2956 2992 3012 3022 3110 3125 3139", "structure_Å": "Rh1 0.00 0.00 1.95; C2 2.41 -3.73 3.34; H3 2.96 -2.99 2.73; H4 2.47 -3.42 4.39; H5 2.92 -4.70 3.23; C6 0.96 -3.84 2.87; H7 0.90 -4.37 1.87; H8 0.40 -4.55 3.52; C9 0.17 -2.58 2.85; C10 0.45 -1.49 3.70; H11 1.36 -1.37 4.27; C12 -0.74 -0.69 3.84; H13 -0.88 0.07 4.60; C14 -1.71 -1.20 2.94; H15 -2.74 -0.86 2.85; C16 -1.21 -2.44 2.31; H17 -1.85 -3.33 2.27; C18 -2.63 4.11 1.56; C19 -2.13 5.46 1.85; H20 -2.96 6.20 2.03; C21 -1.14 5.48 3.01; H22 -0.83 6.52 3.22; H23 -1.67 5.14 3.92; C24 0.13 4.64 2.77; H25 0.56 4.35 3.75; H26 0.88 5.30 2.30; C27 0.07 3.38 1.87; H28 1.20 3.10 1.71; C29 -0.50 2.12 2.43; H30 0.34 1.61 3.04; C31 -1.71 2.38 3.31; H32 -1.37 3.01 4.16; H33 -2.09 1.45 3.75; C34 -2.92 3.07 2.62; H35 -3.57 3.52 3.40; H36 -3.52 2.26 2.16; Rh(s) 1.49 -1.65 0.05; Rh(s) 1.48 1.00 0.00; Rh(s) -1.21 -1.74 0.25; Rh(s) -1.27 1.09 0.04; Rh(s) 1.48 -4.37 -0.02; Rh(s) -3.90 3.78 0.04; Rh(s) -1.18 3.71 0.16; Rh(s) -1.27 6.39 0.08; Rh(s) 1.51 3.73 0.01"}}, "notes": ["Whatever has over nine atoms other than H is in a wider cell than the rest. Each energy is taken against its own cell's clean slab."], "doubts": ["Some of these results are doubtful; see the notes after them."], "notes_on_the_results": {"doubts": ["Rh(cyclo[CCH2CH2CHCHCH2CH2CH])(EtCp)* has a ring that lies on the slab, and holds its Rh by only one carbon, so it's well on the way to splitting."]}, "run_times": ["a search for a fragment's poses with the learned potential PET-MAD (161 atoms): 2,345 s on 16 vCPUs (AMD EPYC).", "a search for a step's saddles with the learned potential PET-MAD (161 atoms): 7,343 s on 16 vCPUs (AMD EPYC).", "rev-vdW-DF2 search for a saddle and its ends in our DFT code, with the learned potential PET-MAD choosing the steps (161 atoms): 9,778 s on 16 vCPUs (AMD EPYC).", "rev-vdW-DF2 relaxation of a slab in our DFT code (125 atoms): 209 s on 16 vCPUs (Intel Xeon).", "a run of our DFT code that needed more memory, 2 runs (125 to 161 atoms): 274 to 1,071 s each on 16 vCPUs (AMD EPYC, Intel Xeon).", "rev-vdW-DF2 single point on a slab in our DFT code, with a search for lower electronic states, 2 runs (125 to 161 atoms): 501 to 957 s each on 32 vCPUs (AMD EPYC, Intel Xeon).", "r²SCAN+rVV10 single point on a slab in our DFT code, with a search for lower electronic states, 2 runs (125 to 161 atoms): 461 to 551 s each on 16 vCPUs (AMD EPYC, Intel Xeon).", "optB88-vdW single point on a slab in our DFT code, with a search for lower electronic states, 2 runs (125 to 161 atoms): 211 to 224 s each on 16 vCPUs (AMD EPYC).", "RPBE single point on a slab in our DFT code, with a search for lower electronic states, 2 runs (125 to 161 atoms): 101 to 149 s each on 16 vCPUs (AMD EPYC).", "rev-vdW-DF2 single point on a slab in our DFT code, with a search for lower electronic states (125 atoms): 273 s on 16 vCPUs (Intel Xeon).", "searches for saddles and their ends with a learned potential, and not DFT (161 atoms): 38 s on one shared H100.", "rev-vdW-DF2 force constants of an adsorbate by finite differences in our DFT code, 6 runs (161 atoms): 1,832 to 3,021 s each on 16 vCPUs (AMD EPYC, Intel Xeon)."]}